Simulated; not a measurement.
{"formula": "Ba3NpO6", "space_group": "C2/m", "property": "orbital make-up of the electronic states", "method": {"name": "r²SCAN+U (U = 1 eV on Np), with Löwdin's projections of the states", "program": "dft", "known_error": "We haven't tested it with a U on an f shell, and without a U another choice of orbitals often changes a share by 10 to 60% of itself, and typically moves a centre by 0.1 eV, or by 0.3 for an early metal's d and 0.7 for a metal's p."}, "notes": ["The DFT code projects the states on free atoms' orbitals, made orthogonal by Löwdin's method, and our own script averages over energy, so counts and shares are approximate.", "A shell's centre is the mean energy of the middle 80% of its filled states, over all its element's atoms, and its marks are the means around their 10% and 90% points. Its count includes its share of the bonds, so a formally empty shell has one too.", "What a shell has below the lowest energy that is counted, as in the 2s bands of N, O and F, is left out, so its count can be short.", "Energies are from the valence-band top, and states are counted down to −12 eV, or −17 for Ba 5p. A shell may have gaps between its marks, so its centre is a mean and needn't be a level. Weight in a distant band can pull a mark far out, and the centre too.", "The U lowers the filled states of the shell that it acts on and raises the empty ones, so these figures depend on its size.", "In reality the 5f states of Np are much changed by spin–orbit coupling and by correlation, which are left out, so their figures are only a rough guide.", "The shares of the highest filled and the lowest empty state are means over any states that are degenerate with them. Those within 0.3 eV can differ, since a flatter band nearby can outweigh that state.", "The rest of the states lies in shells that aren't named, such as most elements' outer s, or in no orbital, as between the atoms. Most metals' empty p shells aren't projected on, so their neighbours' counts and shares take in part of that weight.", "The empty d shell of Ba is projected on for the shares, and not for the counts.", "The d shells of Ba and Np are wide enough to take in part of the neighbours' states, so their weight in the filled states can be too high.", "These states are calculated without spin–orbit coupling, which would split Ba 5p.", "The remaining notes are on the crystal's structure and ground state.", "The ground state's moments on neptunium are the spins alone, without the orbital moments that spin–orbit coupling brings. The real moments on neptunium, and their order, may be quite different, or they may vanish.", "With spin–orbit coupling a gap in r²SCAN+U is usually too narrow, so it needn't be nearer the real one than the gap without.", "r²SCAN+U can choose the wrong magnetic order, or give one to a crystal that really has none."], "caution": "The crystal's structure or ground state is in some doubt; see the notes after the results.", "values": {"filled_shells": {"Ba 5p": {"electrons_per_atom": 5.9, "centre_eV": -10.83, "lower_mark_eV": -11.3, "upper_mark_eV": -9.7}, "Np 6d": {"electrons_per_atom": 1.8, "centre_eV": -2.76, "lower_mark_eV": -4.6, "upper_mark_eV": -2.4}, "Np 5f": {"electrons_per_atom": 3.6, "centre_eV": -1.16, "lower_mark_eV": -2.1, "upper_mark_eV": -0.1}, "O 2p": {"electrons_per_atom": 4.9, "centre_eV": -1.67, "lower_mark_eV": -2.9, "upper_mark_eV": -0.5}}, "shares_within_0.3_eV_of_the_valence_band_top_percent": {"Np 5f": 50, "O 2p": 43, "Ba 5d": 2, "the rest": 5}, "shares_within_0.3_eV_of_the_conduction_band_bottom_percent": {"Np 5f": 86, "O 2p": 9, "Ba 5d": 4, "the rest": 1}, "shares_of_the_highest_filled_state_percent": {"O 2p": 74, "Np 5f": 13, "Ba 5d": 2, "the rest": 12}, "shares_of_the_lowest_empty_state_percent": {"Np 5f": 82, "Ba 5d": 9, "O 2p": 7, "the rest": 1}}, "structure": {"cell": {"a": 10.888, "b": 6.306, "c": 6.451, "beta": 123.92}, "sites": [["Ba", "2a", 0, 0, 0], ["Ba", "4i", 0.2458, 0, 0.7265], ["Np", "2d", 0, 0.5, 0.5], ["O", "4i", 0.2884, 0, 0.1768], ["O", "8j", 0.067, 0.2708, 0.3514]], "relaxed_in": "r²SCAN+U (U = 1 eV on Np)", "starting_structure": "a calculated one from the Alexandria database"}, "ground_state": {"method": "r²SCAN+U", "program": "dft", "energy_above_hull_meV_per_atom": 10, "magnetic_order": "antiferromagnetic"}, "notes_on_the_results": {"notes": ["The highest energy at which Ba 5p holds most of the states is −10.07 eV, and the next band begins 6.75 eV above that.", "The remaining notes are on the crystal's structure and ground state.", "The crystal lies 10 meV per atom above another structure of this formula, one from our own calculations in space group P2_1/c.", "The electrons with a U may settle in several states, and this is the lowest that a search found in this cell."]}, "run_times": {"this_property": ["r²SCAN+U single point with density of states, 2 runs (20 atoms, 75 k-points, 660-point k-mesh for the density of states, spin-polarised): 83 s to 1.7 min each on 16 vCPUs (AMD EPYC).", "Of these, the runs added for the analysis of the shells (methods run: r²SCAN+U) used 27 vCPU-minutes.", "Of these, the runs added for the analysis of the band edges (methods run: r²SCAN+U) used 22 vCPU-minutes.", "A calculation may also rest on runs that weren't added for it."]}}